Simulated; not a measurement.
{"formula": "FrLi3I4", "space_group": "Pm", "property": "electric field gradients and quadrupole couplings", "method": {"name": "r²SCAN+rVV10", "program": "dft", "known_error": "In our tests on 74 crystals, 83 quadrupole couplings of various elements lay typically 10% from the measured ones, and within 25% four times in five, though small ones can be far off."}, "notes": ["The gradients are for atoms at rest. Vzz is the tensor's principal value of largest size. A coupling is the size of eQVzz/h, for the isotope's tabulated quadrupole moment Q (Stone, IAEA, INDC(NDS)-0833, 2021). A site's number counts its element's sites in the structure's order.", "Spin–orbit coupling is left out, which can move the gradients at and beside I. In our tests it moved some heavy elements' by next to nothing, and Bi's in Bi₂Se₃ by over half.", "We haven't compared a gradient at Fr1 and Fr2 with measurement, so the known error doesn't cover it.", "The remaining notes are on the crystal's structure and ground state.", "Nearly all the compounds of Fr from which the hull is built are copies of like elements' compounds, so a missing competing phase is likelier than usual.", "The gap of a halide in r²SCAN+rVV10 is typically 25 to 35% too narrow, by our tests.", "With spin–orbit coupling a gap in r²SCAN+rVV10 is usually too narrow, so it needn't be nearer the real one than the gap without."], "caution": "Some of these results are doubtful; see the notes after them.", "values": {"sites": {"Fr1": {"Vzz_1e21_V_per_m2": 4.51, "asymmetry": 0.81}, "Fr2": {"Vzz_1e21_V_per_m2": -4.14, "asymmetry": 0.53}, "Li1": {"Vzz_1e21_V_per_m2": 0.03, "asymmetry": 0.15, "isotope": "7Li", "quadrupole_coupling_size_MHz": 0.029, "highest_NQR_line_MHz": 0.015}, "Li2": {"Vzz_1e21_V_per_m2": 0.016, "asymmetry": 0.52, "isotope": "7Li", "quadrupole_coupling_size_MHz": 0.016, "highest_NQR_line_MHz": 0.008}, "Li3": {"Vzz_1e21_V_per_m2": 0.046, "asymmetry": 0.25, "isotope": "7Li", "quadrupole_coupling_size_MHz": 0.044, "highest_NQR_line_MHz": 0.022}, "Li4": {"Vzz_1e21_V_per_m2": 0.024, "asymmetry": 0.64, "isotope": "7Li", "quadrupole_coupling_size_MHz": 0.023, "highest_NQR_line_MHz": 0.012}, "Li5": {"Vzz_1e21_V_per_m2": 0.029, "asymmetry": 0.54, "isotope": "7Li", "quadrupole_coupling_size_MHz": 0.029, "highest_NQR_line_MHz": 0.015}, "Li6": {"Vzz_1e21_V_per_m2": 0.02, "asymmetry": 0.29, "isotope": "7Li", "quadrupole_coupling_size_MHz": 0.02, "highest_NQR_line_MHz": 0.01}, "I1": {"Vzz_1e21_V_per_m2": -2.24, "asymmetry": 0.17, "Vzz_axis": "at 35° to its shortest bond (to Li)", "isotope": "127I", "quadrupole_coupling_size_MHz": 37.3, "highest_NQR_line_MHz": 11.1}, "I2": {"Vzz_1e21_V_per_m2": -5.1, "asymmetry": 0.86, "Vzz_axis": "at 40° to its shortest bond (to Li)", "isotope": "127I", "quadrupole_coupling_size_MHz": 84.8, "highest_NQR_line_MHz": 23.0}, "I3": {"Vzz_1e21_V_per_m2": 2.12, "asymmetry": 0.82, "Vzz_axis": "at 88° to its shortest bond (to Li)", "isotope": "127I", "quadrupole_coupling_size_MHz": 35.3, "highest_NQR_line_MHz": 9.63}, "I4": {"Vzz_1e21_V_per_m2": 11.9, "asymmetry": 0.34, "Vzz_axis": "along b", "isotope": "127I", "quadrupole_coupling_size_MHz": 198, "highest_NQR_line_MHz": 58.2}, "I5": {"Vzz_1e21_V_per_m2": -10.6, "asymmetry": 0.95, "Vzz_axis": "along b", "isotope": "127I", "quadrupole_coupling_size_MHz": 176, "highest_NQR_line_MHz": 46.9}, "I6": {"Vzz_1e21_V_per_m2": -10.5, "asymmetry": 0.33, "Vzz_axis": "at 59° to its shortest bond (to Li)", "isotope": "127I", "quadrupole_coupling_size_MHz": 175, "highest_NQR_line_MHz": 51.4}, "I7": {"Vzz_1e21_V_per_m2": 11.8, "asymmetry": 0.91, "Vzz_axis": "towards a neighbouring Li", "isotope": "127I", "quadrupole_coupling_size_MHz": 196, "highest_NQR_line_MHz": 52.6}, "I8": {"Vzz_1e21_V_per_m2": -7.72, "asymmetry": 0.69, "Vzz_axis": "at 54° to its shortest bond (to Li)", "isotope": "127I", "quadrupole_coupling_size_MHz": 128, "highest_NQR_line_MHz": 35.8}}}, "structure": {"cell": {"a": 10.877, "b": 4.644, "c": 11.529, "beta": 92.67}, "sites": [["Fr", "1a", 0, 0, 0], ["Fr", "1a", 0.4356, 0, 0.1598], ["Li", "1a", 0.1094, 0, 0.3712], ["Li", "1a", 0.4909, 0, 0.5435], ["Li", "1a", 0.8442, 0, 0.6387], ["Li", "1b", 0.2, 0.5, 0.6947], ["Li", "1b", 0.5651, 0.5, 0.8673], ["Li", "1b", 0.755, 0.5, 0.315], ["I", "1a", 0.2444, 0, 0.5759], ["I", "1a", 0.6225, 0, 0.7508], ["I", "1a", 0.8611, 0, 0.3993], ["I", "1b", 0.1528, 0.5, 0.246], ["I", "1b", 0.3157, 0.5, 0.909], ["I", "1b", 0.5337, 0.5, 0.4222], ["I", "1b", 0.715, 0.5, 0.0754], ["I", "1b", 0.9511, 0.5, 0.7268]], "relaxed_in": "r²SCAN+rVV10", "starting_structure": "a guess, made by putting other elements into another crystal's structure, with its cell estimated from like compounds, by learned potentials and a fit to DFT's volumes"}, "ground_state": {"method": "r²SCAN+rVV10", "program": "dft", "energy_above_hull_meV_per_atom": 8, "magnetic_order": "none"}, "notes_on_the_results": {"notes": ["By Löwdin's projections, I4's p orbital along the axis of Vzz holds 1.87 electrons, and the two across it 1.92 each on average; I5's p orbital along the axis of Vzz holds 1.94 electrons, and the two across it 1.89 each on average; I7's p orbital along the axis of Vzz holds 1.87 electrons, and the two across it 1.93 each on average. These counts move charge from anions to cations, so they compare only between sites with like neighbours, and to about 0.03 electron. In our tests an imbalance of under 0.2 electron followed the gradient poorly.", "Where the asymmetry is near 1, Vzz's sign and axis say little."]}, "run_times": {"this_property": ["r²SCAN+rVV10 single point with electric field gradients (16 atoms, 72 k-points): 39 s on 16 vCPUs (Intel Xeon).", "r²SCAN+rVV10 single point (16 atoms, 72 k-points): 61 s on 16 vCPUs (Intel Xeon).", "Together these used 27 vCPU-minutes."]}}